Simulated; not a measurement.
{"formula": "Ba2AgP", "space_group": "R-3m", "property": "relaxed structure and formation energy", "method": {"name": "r²SCAN+rVV10", "program": "dft"}, "notes": ["A learned potential took the relaxation's first steps, and DFT finished it. No distortion of lower symmetry was looked for, except any that an order of spins or orbitals brings, so the crystal may be unstable against one.", "The hull is built from a list of measured and predicted phases of these elements, in the same method. Most of those were relaxed by a learned potential and then loosely by DFT, which in a few left the potential's cell as it was.", "In our tests the cohesive energies of 22 transition metals missed by 0.4 eV per atom on average, and a compound carries its elements' errors in proportion.", "The formation energy is relative to bcc Ba, fcc Ag and black P (measured enthalpies usually start from red P or else from white P, which lies higher).", "Our list of phases has no other structure of this formula, so none was compared."], "caution": "Some of these results are doubtful; see the notes after them.", "structure": {"cell": {"a": 4.685, "c": 23.815}, "sites": [["Ba", "6c", 0, 0, 0.2371], ["Ag", "3a", 0, 0, 0], ["P", "3b", 0, 0, 0.5]], "relaxed_in": "r²SCAN+rVV10", "before_relaxation": {"source": "a calculated one from the Alexandria database", "space_group": "R-3m", "cell": {"a": 4.717, "c": 24.597}, "sites": [["Ba", "6c", 0, 0, 0.2354], ["Ag", "3a", 0, 0, 0], ["P", "3b", 0, 0, 0.5]]}}, "values": {"formation_energy_eV_per_atom": -0.755, "energy_above_hull_meV_per_atom": 129, "cohesive_energy_eV_per_atom": 3.55, "band_gap_eV": 0.83, "gap_is_direct": false, "least_direct_gap_eV": 0.93, "density_g_per_cm3": 4.55, "volume_Å3_per_atom": 37.72, "magnetic_order": "none", "dimensions_of_bonding": 3, "is_polar": false, "nearest_neighbours_Å": {"Ba–P": 3.18, "Ba–Ag": 3.54}, "neighbours": {"Ba": "3 P at 3.18 Å and 3 Ag at 3.54 Å", "Ag": "6 Ba at 3.54 Å [octahedron, angles 83 to 97°]", "P": "6 Ba at 3.18 Å [PBa₆ octahedron, angles 85 to 95°]"}, "lowest_mixture_of_other_formulas": [{"formula": "Ba3P2", "space_group": "I-42d", "share_of_atoms": 0.625, "formation_energy_eV_per_atom": -1.259, "structure_is_from": "the Materials Project"}, {"formula": "BaAg2", "space_group": "Imma", "share_of_atoms": 0.375, "formation_energy_eV_per_atom": -0.259, "structure_is_from": "the Materials Project"}], "energy_above_that_mixture_meV_per_atom": 129}, "notes_on_the_results": {"notes": ["Through its 3 P, Ba shares edges with 3 Ba, and corners with 9 Ba (Ba–P–Ba 95 to 180°). That count leaves out Ag.", "No moments survive from a start with parallel spins.", "The band gap is indirect, from a point near k = (0.24, 0.24, 1.5) to the zone-boundary point k = (0.5, 0, 0.5). The least direct gap lies at the zone-boundary point k = (0.5, 0, 0.5). Here k is in the reciprocal axes of the conventional cell.", "At its size, the gap in r²SCAN+rVV10 is typically 20 to 40% too narrow, by our tests, and can be under half the real one."], "on_the_method": {"known_error": "On compounds with a large volume per atom in our tests, it missed measured formation enthalpies by 0.06 eV per atom and volumes by 1.7% on average. Its competing phases and elements may have used any of our builds. Put on one zero, their energies agreed within 0.13 meV per atom in nine of ten, but about one magnetic run in fifty ended in another state."}}, "run_times": {"relaxation_and_ground_state": ["The learned potential PET-MAD, first guess at the structure, which DFT may not use (4 atoms): 17 s on 4 vCPUs (AMD EPYC).", "r²SCAN+rVV10 single point (4 atoms, 64 k-points, spin-polarised): 6 s on 4 vCPUs (AMD EPYC).", "r²SCAN+rVV10 relaxation, 2 runs (4 atoms): 10 s (64 k-points, 6 steps) and 11 s (256 k-points, 4 steps) on 4 vCPUs (AMD EPYC).", "r²SCAN+rVV10 single point with band energies, 2 runs (4 atoms, 196 k-points): 7 s (bands at 13 k-points) and 15 s (bands at 98 k-points) on 4 vCPUs (AMD EPYC).", "Together these used 4.4 vCPU-minutes."]}}